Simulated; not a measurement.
{"material": "amorphous SiO₂/largely crystalline HfO₂ with an oxide layer of 75% Pr and 25% Sr", "family": "dipole layers between amorphous silica and largely crystalline hafnia", "design": {"dopant": "Sr", "codopant": "Pr", "share": 75}, "added_cations_1e14_per_cm2": {"Pr": 5.44, "Sr": 1.81}, "method": "Learned potentials made this structure. NEP89 quenched the two films, and PET-MAD relaxed them, and then, with every mass set to 25 u, melted the middle of the stack at 5000 K, held it at 3200 K for 4.5 ps, cooled it to 1400 K in 9 ps and then to 100 K, and relaxed it. r²SCAN in our DFT code at 500 eV (PAW, Γ point, dipole correction) then relaxed it for up to 12 steps, towards 0.12 eV/Å. Atoms tagged 0 stayed where the potentials put them, and those tagged 2 moved as one body. The undoped stacks' and crystalline oxides' values were calculated beforehand in our DFT code, with the same PAW files. A threshold shift is the vacuum step of a blank, which is the same stack with a layer of HfO₂, less this stack's. The learned potential is poor for open 4f shells, so it melted La in place of Pr, and only the DFT relaxation tells the two apart. There Pr is trivalent, with its 4f electrons held in the core, so their levels are left out of the gap.", "check_against_measurements": "This method missed its check: for six elements, differences between mean shifts were 0.32 V off, where 0.25 was allowed and predicting no change gives 0.44. That supports a large change's direction, and not its size. The other quantities are unchecked. No measured shift was compared for Pr. Measured with Sr alone, in other stacks: the most negative of five caps of unknown dose (Kirsch et al., Applied Physics Letters, 2008), whose shifts were 0.25 to 0.6 V in size (Sivasubramani et al., VLSI Symposium 2007).", "limits": "There is no silicon channel, gate metal or fixed charge, and the layer was put at the interface by hand. The potentials have no explicit long-range electrostatics. PET-MAD's energies favour large dipoles more than r²SCAN's do, so it probably exaggerates differences between layers. The slab's free faces can set its gap. The melt's height is fixed by an assumed volume for each oxide, which the added thickness mostly repeats.", "note": "This is one small glass. Its step scatters from glass to glass by 0.6 to 1.2 V, depending on the layer, so only the mean of many is a prediction. A state's shares are as our DFT code divides it among the atoms, and another division would give other shares.", "caution": "Some of these results are doubtful; see the notes after them.", "zero_of_the_shifts": "The blank only adds HfO₂ to HfO₂, which should shift nothing, yet its vacuum step lies 0.26 ± 0.05 V from that of the stack with no layer, for an unknown cause. So the zero of these shifts is unsure by about that much, and those from the blank were mostly more negative than the measured ones.", "threshold_shift_of_all_cells_V": {"mean": -0.801, "standard_error": 0.067, "cells": 128, "mean_from_the_stack_with_no_layer": -0.536}, "r2SCAN": {"vacuum_step_hafnia_less_silica_eV": 0.141, "slab_gap_eV": 3.744, "highest_filled_state_shares": {"O": 0.95, "Si": 0.0, "Hf": 0.03, "Sr": 0.0, "Pr": 0.01}, "lowest_empty_state_shares": {"O": 0.67, "Si": 0.24, "Hf": 0.01, "Sr": 0.03, "Pr": 0.06}, "threshold_shift_V": -1.964, "largest_force_left_eV_per_angstrom": 0.077, "dopants": {"Pr": {"effective_coordination_number": 5.28, "oxygen_bond_angstrom": 2.402, "share_of_its_oxygens_on_Si": 0.35, "share_of_its_oxygens_on_Hf": 0.61}, "Sr": {"effective_coordination_number": 5.28, "oxygen_bond_angstrom": 2.59, "share_of_its_oxygens_on_Si": 0.7, "share_of_its_oxygens_on_Hf": 0.3}}, "Si_O_Si_bridges": 44, "oxygens_on_one_Si": 8, "O_O_bonds": 0}, "structure_from_the_learned_potentials": {"cell_angstrom": [10.5, 10.5, 29.0], "elements": "O O Si O O O O O O Si Si Si Si O O Si O Si O O O Si Si O O Si O O Si O O O O Si O Si Si O O Si O O O O O O O O Si O O O Si O O O O Si Si Si Si O Si Si O O O O O Si O O Hf O O Hf O Hf Hf O O O Hf Hf O O Hf O Hf O Hf O O O Hf O Hf O O O O O Hf O O O O O O O O O O O O O O O O Hf O O Hf Hf O O O Hf O O Hf Hf O O O Hf O O Hf Hf O Hf Hf Hf Sr Pr O O Pr Pr O O O O Pr Pr O O Sr O O O Pr", "tags": "1100100101001000111011101110101010011110011010010110010101100001001110102121212121212111222222121111122122221112111121111112112222112222122121221111111111111111111", "positions_angstrom": [[4.01, 3.308, 10.67], [4.284, 8.483, 9.857], [0.344, 5.976, 6.134], [9.718, 9.804, 5.323], [4.652, 0.834, 10.715], [4.152, 6.838, 7.821], [7.251, 0.693, 5.207], [1.923, 4.331, 11.385], [0.529, 8.757, 7.442], [6.249, 1.136, 10.666], [0.458, 9.596, 8.814], [3.5, 6.407, 6.394], [3.414, 5.064, 11.241], [6.832, 5.11, 6.684], [0.654, 3.058, 7.866], [5.507, 4.121, 6.553], [6.888, 0.043, 9.654], [9.287, 8.675, 10.971], [7.78, 5.444, 9.089], [6.113, 8.684, 7.827], [2.405, 1.691, 9.685], [5.302, 3.794, 9.67], [8.644, 5.814, 10.443], [4.323, 5.068, 5.938], [1.28, 7.795, 14.095], [1.329, 8.869, 12.938], [4.177, 5.185, 12.665], [5.189, 3.599, 8.061], [0.911, 2.053, 9.134], [5.562, 2.706, 5.681], [7.779, 5.808, 11.788], [8.28, 10.356, 7.411], [5.938, 9.095, 13.402], [6.818, 10.139, 8.094], [4.544, 0.043, 5.291], [3.381, 1.798, 10.943], [2.284, 1.203, 13.955], [6.892, 0.854, 12.126], [9.673, 9.701, 9.799], [5.759, 1.071, 5.844], [3.595, 9.379, 7.442], [2.821, 6.565, 10.764], [6.428, 2.715, 10.208], [9.48, 6.137, 7.064], [3.471, 0.786, 14.982], [8.721, 3.647, 7.415], [3.735, 7.748, 5.432], [1.651, 8.841, 9.647], [0.486, 8.895, 5.808], [0.168, 2.537, 10.493], [9.142, 7.324, 10.142], [1.92, 6.02, 6.612], [4.563, 8.34, 8.246], [10.023, 4.99, 10.448], [1.916, 9.595, 5.363], [4.94, 5.298, 10.187], [0.292, 7.362, 5.238], [2.798, 8.153, 10.532], [7.248, 9.908, 12.918], [8.717, 0.44, 5.939], [3.476, 9.358, 5.813], [0.119, 4.393, 5.656], [10.071, 3.192, 6.65], [0.328, 3.939, 11.391], [9.642, 1.796, 5.938], [0.574, 0.648, 8.438], [2.682, 8.84, 12.002], [2.884, 1.661, 12.462], [8.353, 10.196, 14.006], [8.234, 5.179, 7.552], [7.869, 8.917, 11.72], [5.866, 0.78, 7.44], [6.708, 5.875, 22.266], [3.258, 7.953, 16.469], [4.959, 6.989, 21.975], [7.607, 3.948, 16.408], [6.707, 4.502, 23.738], [5.022, 4.346, 19.584], [1.461, 3.212, 23.366], [6.738, 5.623, 20.119], [3.21, 4.502, 23.737], [6.644, 0.413, 20.185], [8.459, 8.462, 23.362], [3.141, 6.88, 18.187], [1.462, 9.717, 21.779], [1.555, 5.514, 18.052], [8.506, 4.143, 19.701], [4.946, 5.867, 18.178], [3.208, 5.875, 22.264], [3.208, 9.752, 23.738], [10.209, 0.629, 22.262], [10.209, 4.505, 23.739], [3.209, 2.062, 23.793], [6.709, 7.311, 23.791], [1.474, 9.535, 19.675], [1.46, 4.466, 21.782], [10.179, 6.838, 18.391], [10.216, 8.332, 19.973], [10.359, 6.809, 16.331], [5.193, 0.307, 17.928], [8.256, 5.393, 18.013], [8.457, 4.467, 21.783], [8.459, 3.211, 23.366], [10.251, 3.036, 19.784], [10.209, 2.063, 23.79], [3.208, 7.311, 23.788], [4.959, 1.74, 21.976], [10.209, 7.314, 23.79], [7.037, 2.412, 15.306], [6.716, 5.163, 15.098], [8.381, 0.307, 18.272], [8.457, 9.716, 21.778], [10.128, 0.789, 16.274], [10.273, 0.345, 20.047], [6.733, 3.058, 19.981], [3.206, 0.323, 20.168], [8.458, 6.991, 21.974], [3.185, 5.608, 20.111], [10.166, 5.558, 20.027], [6.781, 1.613, 18.527], [6.192, 7.877, 16.744], [8.44, 2.783, 18.004], [10.233, 1.465, 18.191], [6.709, 0.626, 22.265], [3.322, 3.171, 19.375], [1.164, 2.969, 17.681], [10.208, 9.755, 23.732], [1.46, 8.462, 23.362], [4.959, 9.713, 21.781], [1.46, 1.743, 21.975], [8.488, 9.405, 19.684], [1.518, 4.138, 19.579], [4.96, 4.464, 21.78], [6.71, 2.061, 23.792], [6.71, 9.752, 23.737], [4.96, 8.459, 23.364], [5.669, 3.194, 17.7], [8.459, 1.742, 21.974], [3.209, 0.626, 22.266], [6.791, 6.924, 18.332], [1.459, 6.991, 21.973], [4.906, 9.752, 19.706], [10.208, 5.877, 22.266], [4.96, 3.21, 23.364], [8.948, 5.896, 14.004], [5.049, 3.718, 14.413], [1.31, 10.368, 13.652], [1.316, 8.057, 18.21], [0.879, 8.976, 16.085], [5.022, 9.259, 15.673], [6.533, 8.421, 19.662], [1.466, 0.217, 18.04], [10.176, 3.901, 12.846], [3.461, 8.373, 19.462], [3.3, 1.936, 17.368], [9.369, 1.768, 14.416], [10.476, 8.666, 12.056], [3.408, 3.823, 15.852], [5.756, 7.115, 11.836], [1.33, 2.339, 14.531], [9.387, 3.997, 15.55], [8.555, 7.996, 18.173], [1.203, 4.525, 15.797]]}, "structure_after_r2SCAN": {"cell_angstrom": [10.5, 10.5, 29.0], "elements": "O O Si O O O O O O Si Si Si Si O O Si O Si O O O Si Si O O Si O O Si O O O O Si O Si Si O O Si O O O O O O O O Si O O O Si O O O O Si Si Si Si O Si Si O O O O O Si O O Hf O O Hf O Hf Hf O O O Hf Hf O O Hf O Hf O Hf O O O Hf O Hf O O O O O Hf O O O O O O O O O O O O O O O O Hf O O Hf Hf O O O Hf O O Hf Hf O O O Hf O O Hf Hf O Hf Hf Hf Sr Pr O O Pr Pr O O O O Pr Pr O O Sr O O O Pr", "tags": "1100100101001000111011101110101010011110011010010110010101100001001110102121212121212111222222121111122122221112111121111112112222112222122121221111111111111111111", "positions_angstrom": [[4.068, 3.303, 10.668], [4.308, 8.501, 9.846], [0.344, 5.976, 6.134], [9.718, 9.804, 5.323], [4.705, 0.841, 10.623], [4.152, 6.838, 7.821], [7.251, 0.693, 5.207], [1.957, 4.344, 11.256], [0.529, 8.757, 7.442], [6.297, 1.162, 10.624], [0.458, 9.596, 8.814], [3.5, 6.407, 6.394], [3.44, 5.091, 11.198], [6.832, 5.11, 6.684], [0.654, 3.058, 7.866], [5.507, 4.121, 6.553], [6.94, 0.06, 9.633], [9.289, 8.657, 10.926], [7.771, 5.456, 9.077], [6.113, 8.684, 7.827], [2.473, 1.72, 9.589], [5.333, 3.807, 9.664], [8.674, 5.795, 10.42], [4.323, 5.068, 5.938], [1.326, 7.778, 13.97], [1.342, 8.888, 12.86], [4.19, 5.207, 12.626], [5.189, 3.599, 8.061], [0.949, 2.047, 9.115], [5.562, 2.706, 5.681], [7.823, 5.808, 11.767], [8.28, 10.356, 7.411], [5.998, 9.157, 13.365], [6.818, 10.139, 8.094], [4.544, 0.043, 5.291], [3.43, 1.791, 10.869], [2.313, 1.192, 13.863], [6.933, 0.883, 12.078], [9.647, 9.686, 9.747], [5.759, 1.071, 5.844], [3.595, 9.379, 7.442], [2.835, 6.59, 10.733], [6.484, 2.745, 10.183], [9.48, 6.137, 7.064], [3.466, 0.73, 14.9], [8.721, 3.647, 7.415], [3.735, 7.748, 5.432], [1.668, 8.854, 9.619], [0.486, 8.895, 5.808], [0.228, 2.496, 10.494], [9.216, 7.289, 10.117], [1.92, 6.02, 6.612], [4.563, 8.34, 8.246], [10.02, 4.92, 10.338], [1.916, 9.595, 5.363], [4.95, 5.314, 10.157], [0.292, 7.362, 5.238], [2.82, 8.174, 10.506], [7.315, 9.939, 12.852], [8.717, 0.44, 5.939], [3.476, 9.358, 5.813], [0.119, 4.393, 5.656], [10.071, 3.192, 6.65], [0.367, 3.941, 11.324], [9.642, 1.796, 5.938], [0.574, 0.648, 8.438], [2.71, 8.896, 11.948], [2.926, 1.612, 12.371], [8.481, 10.225, 13.863], [8.234, 5.179, 7.552], [7.863, 8.902, 11.65], [5.866, 0.78, 7.44], [6.857, 5.86, 22.047], [3.373, 7.993, 16.281], [5.108, 6.973, 21.756], [7.706, 3.941, 16.26], [6.855, 4.487, 23.519], [5.176, 4.344, 19.379], [1.609, 3.196, 23.147], [6.883, 5.606, 19.902], [3.358, 4.487, 23.518], [6.772, 0.4, 19.963], [8.608, 8.446, 23.142], [3.283, 6.862, 17.99], [1.61, 9.701, 21.56], [1.705, 5.493, 17.845], [8.652, 4.118, 19.502], [5.083, 5.862, 17.971], [3.356, 5.86, 22.044], [3.357, 9.737, 23.519], [10.358, 0.613, 22.043], [10.358, 4.489, 23.519], [3.358, 2.046, 23.573], [6.858, 7.296, 23.572], [1.635, 9.517, 19.468], [1.609, 4.451, 21.563], [10.318, 6.818, 18.207], [10.356, 8.311, 19.774], [10.484, 6.764, 16.142], [5.315, 0.287, 17.688], [8.394, 5.367, 17.809], [8.606, 4.451, 21.564], [8.608, 3.196, 23.146], [10.388, 3.013, 19.603], [10.358, 2.048, 23.571], [3.357, 7.296, 23.569], [5.108, 1.725, 21.756], [10.358, 7.299, 23.57], [7.141, 2.441, 15.073], [6.84, 5.21, 14.981], [8.511, 0.286, 18.073], [8.606, 9.701, 21.559], [10.274, 0.75, 16.098], [10.427, 0.32, 19.822], [6.879, 3.037, 19.776], [3.358, 0.313, 19.941], [8.607, 6.976, 21.755], [3.318, 5.614, 19.889], [10.319, 5.532, 19.819], [6.923, 1.592, 18.327], [6.342, 7.853, 16.53], [8.586, 2.752, 17.804], [10.377, 1.434, 17.999], [6.857, 0.61, 22.046], [3.47, 3.177, 19.195], [1.288, 2.95, 17.511], [10.357, 9.739, 23.512], [1.609, 8.446, 23.143], [5.107, 9.698, 21.562], [1.609, 1.728, 21.756], [8.628, 9.376, 19.475], [1.657, 4.121, 19.392], [5.109, 4.449, 21.561], [6.858, 2.046, 23.572], [6.858, 9.737, 23.518], [5.108, 8.444, 23.145], [5.815, 3.182, 17.498], [8.607, 1.727, 21.755], [3.357, 0.61, 22.047], [6.936, 6.92, 18.103], [1.607, 6.976, 21.754], [5.048, 9.73, 19.505], [10.357, 5.861, 22.047], [5.109, 3.195, 23.145], [9.093, 6.001, 14.007], [5.196, 3.776, 14.292], [1.306, 10.384, 13.567], [1.462, 8.023, 18.032], [1.017, 8.987, 15.956], [5.101, 9.34, 15.583], [6.671, 8.409, 19.439], [1.639, 0.19, 17.826], [10.228, 3.939, 12.775], [3.613, 8.358, 19.253], [3.43, 1.929, 17.219], [9.466, 1.818, 14.274], [10.493, 8.696, 11.984], [3.519, 3.768, 15.707], [5.797, 7.109, 11.897], [1.382, 2.369, 14.373], [9.482, 3.98, 15.412], [8.706, 7.983, 17.963], [1.3, 4.472, 15.678]]}, "notes_on_the_results": {"known_limit": "Where our DFT code holds a lanthanide's 4f shell in the core, it uses pslibrary's PAW files with an added f projector. That projector was set by agreement with VASP, so a repeat in VASP isn't wholly independent. "}, "run_times": ["melt and quench of 2 cells with the learned potential PET-MAD, 64 runs (163 atoms): 2,326 to 5,967 s each on 4 vCPUs (AMD EPYC, Intel Xeon).", "r²SCAN relaxation in our DFT code, 128 runs (163 atoms): 181 to 1,067 s each on 16 vCPUs (AMD EPYC, Intel Xeon).", "HSE06 single point in our DFT code, 4 runs (163 atoms): 485 to 1,467 s each on 16 vCPUs (AMD EPYC, Intel Xeon)."]}